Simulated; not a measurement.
{"formula": "Sc6SiP2Se3", "space_group": "C2/m", "property": "Bader charges", "method": {"name": "r²SCAN, with Bader's analysis of the density", "program": "our DFT code", "known_error": "In our tests on over 100 crystals, our DFT code's and VASP's mean charges of an element differed by 0.01 e in the median, and by about 0.3 e at most, in perchlorates, where our DFT code's match a calculation with all the electrons."}, "notes": ["Sites are numbered by element in the order of the structure's list, and are given only where an element's atoms differ by 0.05 e or more.", "A Bader charge is not an oxidation state: in a salt it's usually smaller, and in an alloy it also counts how the atoms share the space.", "Our own script averages the atoms' charges, and gives any maximum of the density on a bond between two like atoms of a non-metal or metalloid to those atoms.", "Electrons between the atoms, as in an electride, count as an atom's unless the density has a maximum there."], "values": {"mean_charges_e": {"Sc": 1.65, "Si": -1.91, "P": -1.88, "Se": -1.41}, "charges_of_unlike_sites_e": {"Sc1": 1.65, "Sc2": 1.68, "Sc3": 1.62}, "mean_basin_volumes_Å3": {"Sc": 11.1, "Si": 29.2, "P": 27.8, "Se": 29.3}}, "structure": {"cell": {"a": 16.773, "b": 3.811, "c": 7.715, "beta": 104.1}, "sites": [["Sc", "4i", 0.1625, 0, 0.0954], ["Sc", "4i", 0.1721, 0, 0.571], ["Sc", "4i", 0.4959, 0, 0.7585], ["Si", "2a", 0, 0, 0], ["P", "4i", 0.3329, 0, 0.6656], ["Se", "2c", 0, 0, 0.5], ["Se", "4i", 0.3326, 0, 0.1679]], "relaxed_in": "r²SCAN", "starting_structure": "a calculated one from the Alexandria database"}, "ground_state": {"method": "r²SCAN", "program": "our DFT code", "energy_above_hull_meV_per_atom": 18, "magnetic_order": "none"}, "run_times": {"this_property": ["Our DFT code, r²SCAN single point with Bader charges (12 atoms, 450 k-points): 21 s on 16 vCPUs (AMD EPYC)."]}}